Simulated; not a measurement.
{"formula": "KBr", "space_group": "Fm-3m", "property": "the elastic constants, and the bulk, shear and Young's moduli", "method": {"name": "small strains, starting from the crystal as relaxed in revTPSS", "program": "VASP 6.6.1", "run_in": "revTPSS", "as_run": ["VASP strained the relaxed crystal, in revTPSS."], "in_general": "The cell is strained slightly along each independent direction, its atoms are relaxed, and the elastic constants are read from the stresses, in the ground state's own method and magnetic order. The moduli are Hill's means for a dense polycrystal at 0 K. They say how a perfect crystal gives at first, and nothing of when it yields or breaks. Our DFT code, VASP or ABINIT gives the forces and stresses, and our own scripts fit the constants to them. Outside our DFT code they also relax the atoms, and they correct VASP's stress for its cutoff."}, "notes": ["VASP strained the relaxed crystal, in revTPSS."], "values": {"bulk_modulus_in_GPa": 13, "shear_modulus_in_GPa": 7, "Young's_modulus_in_GPa": 19}, "structure": {"cell": {"a": 6.681}, "sites": [["K", "4a", 0, 0, 0], ["Br", "4b", 0.5, 0.5, 0.5]], "relaxed_in": "revTPSS", "starting_structure": "a measured one from the Crystallography Open Database"}, "notes_on_the_results": {"notes": ["Elastic constants in GPa (atoms relaxed under strains of about 1%): C₁₁ = 30.5, C₁₂ = 4.4, C₄₄ = 5.1.", "A polycrystal, by Hill's mean: bulk modulus 13.1 GPa, shear modulus 7.5 GPa, Young's modulus 18.9 GPa, Poisson's ratio 0.26."]}, "run_times": {"this_calculation": ["The learned potential PET-OMat, finite-difference Hessian to precondition DFT's relaxation, 2 runs (2 atoms): 1 s each on 4 vCPUs (AMD EPYC).", "VASP, revTPSS relaxation in a fixed cell for the elastic constants, 2 runs (2 atoms, 6×6×6 k-mesh, 1 step): 24 to 27 s each on 4 vCPUs (Intel Xeon).", "Together these used 3.5 vCPU-minutes."]}}